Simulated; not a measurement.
{"formula": "Na3Li3Al2F12", "space_group": "Ia-3d", "property": "orbital make-up of the electronic states", "method": {"name": "r²SCAN, with Löwdin's projections of the states", "program": "our DFT code", "known_error": "In our tests on 61 crystals, our DFT code and VASP agreed within 0.05 eV on a centre and 1 point on a share nine times in ten, but another choice of orbitals often changes a share by 10 to 60% of itself, and typically moves a centre by 0.1 eV, or by 0.3 for an early metal's d and 0.7 for a metal's p."}, "notes": ["Our DFT code projects the states on free atoms' orbitals, made orthogonal by Löwdin's method, and our own script averages over energy, so counts and shares are approximate.", "A shell's centre is the mean energy of the middle 80% of its filled states, over all its element's atoms, and its marks are the means around their 10% and 90% points. Its count includes its share of the bonds, so a formally empty shell has one too.", "What a shell has below the lowest energy that is counted, as in the 2s bands of N, O and F, is left out, so its count can be short.", "Energies are from the valence-band top, and states are counted down to −12 eV. A shell may have gaps between its marks, so its centre is a mean and needn't be a level. Weight in a distant band can pull a mark far out, and the centre too.", "The shares of the highest filled and the lowest empty state are means over any states that are degenerate with them. Those within 0.3 eV can differ, since a flatter band nearby can outweigh that state.", "The remaining notes are on the crystal's structure and ground state.", "The gap of a halide in r²SCAN is typically 25 to 35% too narrow, by our tests."], "caution": "Some of these results are doubtful; see the notes after them.", "structure": {"cell": {"a": 12.044}, "sites": [["Na", "24c", 0.125, 0, 0.25], ["Li", "24d", 0.375, 0, 0.25], ["Al", "16a", 0, 0, 0], ["F", "96h", 0.0297, 0.0451, 0.6404]], "relaxed_in": "r²SCAN", "starting_structure": "a measured one from the Crystallography Open Database"}, "values": {"filled_shells": {"Al 3p": {"electrons_per_atom": 0.5, "centre_eV": -2.68, "lower_mark_eV": -3.0, "upper_mark_eV": -1.8}, "F 2p": {"electrons_per_atom": 5.8, "centre_eV": -1.34, "lower_mark_eV": -3.0, "upper_mark_eV": -0.2}}, "shares_within_0.3_eV_of_the_valence_band_top_percent": {"F 2p": 99}, "shares_within_0.3_eV_of_the_conduction_band_bottom_percent": {"F 2p": 1, "Al 3p": 1, "the rest": 98}, "shares_of_the_highest_filled_state_percent": {"F 2p": 100}, "shares_of_the_lowest_empty_state_percent": {"the rest": 100}}, "ground_state": {"method": "r²SCAN", "program": "our DFT code", "energy_above_hull_meV_per_atom": 0, "magnetic_order": "none"}, "notes_on_the_results": {"notes": ["The rest of the states lies in shells that aren't named, such as most elements' outer s, or in no orbital, as between the atoms. At the conduction-band bottom it is so large that the named shells are a poor description. Most metals' empty p shells aren't projected on, so their neighbours' counts and shares take in part of that weight."]}, "run_times": {"this_property": ["Our DFT code, r²SCAN single point with density of states (80 atoms, 3×3×3 k-mesh, 7×7×7 k-mesh for the density of states): 1.9 min on 16 vCPUs (Intel Xeon)."]}}